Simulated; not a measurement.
{"material": "amorphous SiO₂/largely crystalline HfO₂ with an oxide layer of 75% Lu and 25% La", "family": "dipole layers between amorphous silica and largely crystalline hafnia", "design": {"dopant": "La", "codopant": "Lu", "share": 75}, "added_cations_1e14_per_cm2": {"La": 1.81, "Lu": 5.44}, "method": "Learned potentials made this structure. NEP89 quenched the two films, and PET-MAD relaxed them, and then, with every mass set to 25 u, melted the middle of the stack at 5000 K, held it at 3200 K for 4.5 ps, cooled it to 1400 K in 9 ps and then to 100 K, and relaxed it. r²SCAN at 500 eV (PAW, Γ point, dipole correction) then relaxed it for up to 12 steps, towards 0.12 eV/Å. Atoms tagged 0 stayed where the potentials put them, and those tagged 2 moved as one body. The undoped stacks' and crystalline oxides' values were calculated beforehand in the DFT code, with the same PAW files. A threshold shift is the vacuum step of a blank, which is the same stack with a layer of HfO₂, less this stack's.", "check_against_measurements": "This method missed its check: for six elements, differences between mean shifts were 0.32 V off, where 0.25 was allowed and predicting no change gives 0.44. That supports a large change's direction, and not its size. The other quantities are unchecked. No measured shift was compared for Lu.", "limits": "There is no silicon channel, gate metal or fixed charge, and the layer was put at the interface by hand. The potentials have no explicit long-range electrostatics. PET-MAD's energies favour large dipoles more than r²SCAN's do, so it probably exaggerates differences between layers. The slab's free faces can set its gap. The melt's height is fixed by an assumed volume for each oxide, which the added thickness mostly repeats.", "note": "This is one small glass. Its step scatters from glass to glass by 0.6 to 1.2 V, depending on the layer, so only the mean of many is a prediction. A state's shares are as the DFT code divides it among the atoms, and another division would give other shares.", "zero_of_the_shifts": "The blank only adds HfO₂ to HfO₂, which should shift nothing, yet its vacuum step lies 0.26 ± 0.05 V from that of the stack with no layer, for an unknown cause. So the zero of these shifts is unsure by about that much, and those from the blank were mostly more negative than the measured ones.", "threshold_shift_of_all_cells_V": {"mean": -0.294, "standard_error": 0.073, "cells": 128, "mean_from_the_stack_with_no_layer": -0.029}, "r2SCAN": {"vacuum_step_hafnia_less_silica_eV": -1.214, "slab_gap_eV": 4.28, "highest_filled_state_shares": {"O": 0.92, "Si": 0.02, "Hf": 0.01, "La": 0.0, "Lu": 0.05}, "lowest_empty_state_shares": {"O": 0.45, "Si": 0.04, "Hf": 0.37, "La": 0.08, "Lu": 0.06}, "threshold_shift_V": -0.374, "largest_force_left_eV_per_angstrom": 0.11, "dopants": {"La": {"effective_coordination_number": 6.01, "oxygen_bond_angstrom": 2.457, "share_of_its_oxygens_on_Si": 0.64, "share_of_its_oxygens_on_Hf": 0.57}, "Lu": {"effective_coordination_number": 4.63, "oxygen_bond_angstrom": 2.159, "share_of_its_oxygens_on_Si": 0.62, "share_of_its_oxygens_on_Hf": 0.46}}, "Si_O_Si_bridges": 36, "oxygens_on_one_Si": 23, "O_O_bonds": 0}, "structure_from_the_learned_potentials": {"cell_angstrom": [10.5, 10.5, 29.0], "elements": "O Si O O Si O O O O O O O Si Si O O Si Si O O Si O O O O O O Si Si O Si Si O Si Si Si O Si O O O Si Si O O O O O Si Si O O Si Si O O O O O O Si O O O O Si O O O O Si O O O O Hf O O Hf O O O O O O O Hf O O O O O O Hf O O O O Hf O O O Hf Hf O O Hf Hf O O O O O O O O Hf O Hf O Hf Hf O Hf O Hf O Hf O Hf Hf O Hf O O Hf O Hf Hf O O Hf O Hf O O La Lu O O Lu Lu O O O Lu O O Lu O Lu O O La", "tags": "11101010001001110000010010011111101100010101111100010010000101001011001012222211221111222121212211221211112221111112122212222121211121212221121111111111111111111111", "positions_angstrom": [[2.834, 9.298, 13.688], [0.456, 6.363, 12.426], [4.624, 0.381, 16.169], [10.174, 3.996, 5.083], [7.77, 0.707, 11.37], [6.128, 1.006, 5.561], [5.29, 1.615, 9.708], [4.032, 7.667, 8.184], [0.287, 7.834, 7.399], [8.171, 8.088, 7.748], [0.77, 9.916, 11.437], [9.475, 1.37, 5.474], [5.433, 10.312, 6.455], [3.471, 4.236, 9.372], [9.838, 8.553, 9.707], [8.159, 1.986, 12.242], [9.619, 8.668, 8.148], [2.504, 10.096, 6.716], [2.319, 4.42, 5.461], [2.261, 8.677, 5.914], [0.765, 8.012, 5.854], [6.772, 6.988, 9.767], [1.303, 0.606, 6.344], [10.314, 9.224, 5.243], [8.673, 9.895, 11.672], [5.412, 8.695, 6.137], [7.575, 3.194, 5.385], [0.264, 1.038, 15.331], [4.884, 0.484, 10.818], [4.491, 5.005, 10.227], [5.213, 5.134, 17.24], [6.033, 10.183, 15.942], [10.184, 3.938, 9.62], [4.936, 7.294, 6.88], [3.111, 7.704, 13.592], [0.836, 3.902, 10.755], [6.409, 2.52, 7.687], [6.594, 1.3, 8.748], [6.242, 6.45, 7.327], [2.242, 3.48, 9.983], [8.523, 5.543, 8.307], [9.981, 9.029, 11.246], [10.264, 0.127, 6.128], [7.848, 1.07, 9.725], [0.577, 2.891, 11.956], [10.118, 5.37, 13.413], [3.798, 4.764, 16.579], [3.259, 7.286, 15.184], [9.132, 2.937, 5.791], [0.816, 5.0, 5.715], [6.099, 10.469, 7.938], [2.825, 7.743, 10.336], [6.217, 2.586, 6.062], [9.75, 4.507, 8.18], [0.97, 5.462, 11.179], [9.269, 3.171, 7.395], [0.504, 5.069, 7.313], [4.152, 6.164, 6.003], [0.719, 6.55, 5.151], [4.542, 9.53, 10.059], [3.755, 4.588, 6.234], [0.747, 4.619, 16.228], [2.544, 9.824, 8.309], [3.454, 4.271, 7.798], [9.999, 7.623, 12.094], [7.463, 6.754, 8.32], [4.494, 7.236, 12.817], [6.376, 9.473, 17.456], [3.888, 0.28, 6.314], [4.923, 3.544, 5.735], [3.319, 8.762, 9.234], [9.679, 10.195, 7.591], [1.548, 7.569, 20.112], [2.849, 2.382, 21.897], [0.123, 2.374, 22.092], [4.253, 7.623, 22.387], [2.881, 0.625, 23.848], [8.133, 0.626, 23.849], [2.213, 5.995, 16.507], [1.536, 0.466, 20.152], [0.117, 5.87, 22.096], [8.127, 4.124, 23.863], [3.5, 4.107, 20.257], [6.566, 1.995, 17.966], [0.538, 7.341, 16.541], [5.704, 6.676, 16.684], [9.5, 4.12, 22.388], [2.877, 4.122, 23.858], [0.442, 0.619, 23.907], [0.826, 0.982, 16.852], [2.84, 5.868, 21.9], [8.33, 7.363, 15.116], [8.09, 5.868, 21.902], [7.918, 5.714, 19.798], [8.1, 2.384, 21.902], [0.124, 9.368, 22.088], [3.165, 7.178, 17.889], [4.051, 0.619, 20.277], [1.591, 2.373, 23.48], [8.13, 7.621, 23.853], [4.152, 7.722, 20.248], [5.688, 7.628, 23.917], [5.154, 7.803, 18.313], [0.166, 0.637, 18.721], [7.311, 0.695, 15.709], [9.338, 4.202, 20.206], [4.253, 4.124, 22.387], [6.842, 2.376, 23.484], [5.369, 9.373, 22.095], [3.93, 9.498, 18.255], [6.686, 0.443, 19.874], [9.292, 7.648, 20.219], [9.177, 9.343, 18.105], [1.802, 6.865, 13.158], [9.104, 5.958, 18.105], [0.438, 7.622, 23.912], [7.7, 2.65, 16.345], [5.693, 0.624, 23.91], [9.505, 7.619, 22.384], [5.686, 4.124, 23.916], [7.931, 9.344, 19.756], [4.259, 0.626, 22.383], [2.878, 7.621, 23.855], [6.837, 5.874, 23.487], [5.374, 2.377, 22.094], [7.728, 2.324, 19.68], [5.366, 5.876, 22.101], [2.624, 9.28, 19.841], [2.847, 9.372, 21.899], [3.02, 6.002, 19.739], [0.152, 7.513, 18.604], [9.208, 0.649, 20.167], [1.59, 9.369, 23.48], [10.315, 9.993, 15.053], [8.099, 9.372, 21.9], [2.726, 2.274, 19.827], [0.436, 4.12, 23.914], [9.51, 0.621, 22.382], [6.84, 9.373, 23.482], [0.934, 2.54, 19.051], [8.974, 2.463, 17.938], [1.586, 5.868, 23.484], [5.005, 5.683, 18.78], [5.081, 0.734, 18.441], [1.204, 9.331, 18.299], [6.244, 0.187, 11.656], [6.279, 6.792, 14.509], [9.609, 5.77, 15.476], [9.546, 2.076, 15.157], [6.836, 4.079, 19.81], [8.642, 9.216, 15.944], [10.42, 4.113, 18.214], [1.561, 1.324, 14.45], [3.689, 2.052, 18.155], [6.282, 9.011, 14.891], [4.876, 7.038, 10.676], [8.221, 4.178, 14.994], [6.831, 7.638, 19.482], [2.003, 0.503, 12.591], [3.692, 1.056, 11.656], [9.411, 3.204, 13.331], [1.382, 5.612, 18.574], [6.394, 4.191, 16.751], [2.481, 9.655, 16.125]]}, "structure_after_r2SCAN": {"cell_angstrom": [10.5, 10.5, 29.0], "elements": "O Si O O Si O O O O O O O Si Si O O Si Si O O Si O O O O O O Si Si O Si Si O Si Si Si O Si O O O Si Si O O O O O Si Si O O Si Si O O O O O O Si O O O O Si O O O O Si O O O O Hf O O Hf O O O O O O O Hf O O O O O O Hf O O O O Hf O O O Hf Hf O O Hf Hf O O O O O O O O Hf O Hf O Hf Hf O Hf O Hf O Hf O Hf Hf O Hf O O Hf O Hf Hf O O Hf O Hf O O La Lu O O Lu Lu O O O Lu O O Lu O Lu O O La", "tags": "11101010001001110000010010011111101100010101111100010010000101001011001012222211221111222121212211221211112221111112122212222121211121212221121111111111111111111111", "positions_angstrom": [[2.806, 9.273, 13.705], [0.538, 6.34, 12.443], [4.668, 0.36, 16.222], [10.174, 3.996, 5.083], [7.827, 0.694, 11.367], [6.128, 1.006, 5.561], [5.293, 1.594, 9.716], [4.032, 7.667, 8.184], [0.287, 7.834, 7.399], [8.171, 8.088, 7.748], [0.814, 9.944, 11.38], [9.475, 1.37, 5.474], [5.433, 10.312, 6.455], [3.462, 4.23, 9.369], [9.861, 8.521, 9.7], [8.256, 1.942, 12.273], [9.619, 8.668, 8.148], [2.504, 10.096, 6.716], [2.319, 4.42, 5.461], [2.261, 8.677, 5.914], [0.765, 8.012, 5.854], [6.786, 6.974, 9.776], [1.303, 0.606, 6.344], [10.314, 9.224, 5.243], [8.713, 9.858, 11.643], [5.412, 8.695, 6.137], [7.575, 3.194, 5.385], [0.365, 1.019, 15.429], [4.919, 0.466, 10.841], [4.457, 5.02, 10.232], [5.407, 5.139, 17.288], [6.084, 10.226, 15.894], [10.191, 3.953, 9.628], [4.936, 7.294, 6.88], [3.158, 7.698, 13.617], [0.851, 3.872, 10.754], [6.409, 2.52, 7.687], [6.594, 1.3, 8.748], [6.242, 6.45, 7.327], [2.243, 3.446, 9.96], [8.523, 5.543, 8.307], [10.045, 9.023, 11.221], [10.264, 0.127, 6.128], [7.857, 1.093, 9.726], [0.619, 2.851, 11.957], [10.165, 5.384, 13.437], [3.991, 4.762, 16.627], [3.394, 7.284, 15.201], [9.132, 2.937, 5.791], [0.816, 5.0, 5.715], [6.099, 10.469, 7.938], [2.808, 7.732, 10.327], [6.217, 2.586, 6.062], [9.75, 4.507, 8.18], [1.028, 5.42, 11.202], [9.269, 3.171, 7.395], [0.504, 5.069, 7.313], [4.152, 6.164, 6.003], [0.719, 6.55, 5.151], [4.532, 9.524, 10.078], [3.755, 4.588, 6.234], [0.903, 4.657, 16.286], [2.544, 9.824, 8.309], [3.454, 4.271, 7.798], [10.133, 7.628, 12.08], [7.463, 6.754, 8.32], [4.535, 7.272, 12.813], [6.535, 9.456, 17.36], [3.888, 0.28, 6.314], [4.923, 3.544, 5.735], [3.309, 8.759, 9.237], [9.679, 10.195, 7.591], [1.806, 7.572, 20.201], [3.142, 2.395, 22.002], [0.417, 2.386, 22.197], [4.546, 7.636, 22.492], [3.175, 0.638, 23.953], [8.426, 0.638, 23.954], [2.412, 5.979, 16.573], [1.804, 0.489, 20.257], [0.41, 5.883, 22.201], [8.42, 4.137, 23.968], [3.761, 4.125, 20.363], [6.797, 1.994, 18.085], [0.786, 7.375, 16.633], [5.88, 6.668, 16.716], [9.793, 4.133, 22.492], [3.17, 4.135, 23.963], [0.736, 0.632, 24.012], [0.993, 0.995, 16.926], [3.134, 5.881, 22.005], [8.414, 7.405, 15.263], [8.384, 5.881, 22.007], [8.2, 5.727, 19.897], [8.393, 2.397, 22.007], [0.417, 9.381, 22.193], [3.39, 7.184, 17.938], [4.331, 0.641, 20.373], [1.884, 2.386, 23.585], [8.423, 7.634, 23.958], [4.414, 7.718, 20.334], [5.982, 7.641, 24.022], [5.387, 7.808, 18.362], [0.42, 0.667, 18.831], [7.348, 0.766, 15.724], [9.633, 4.25, 20.306], [4.546, 4.137, 22.492], [7.135, 2.389, 23.589], [5.663, 9.386, 22.2], [4.17, 9.488, 18.372], [6.941, 0.392, 19.929], [9.564, 7.643, 20.329], [9.384, 9.363, 18.221], [1.882, 6.789, 13.217], [9.352, 5.976, 18.187], [0.732, 7.634, 24.017], [7.868, 2.652, 16.436], [5.986, 0.637, 24.015], [9.798, 7.632, 22.489], [5.979, 4.137, 24.021], [8.201, 9.331, 19.898], [4.552, 0.639, 22.488], [3.171, 7.634, 23.96], [7.13, 5.886, 23.592], [5.668, 2.39, 22.199], [7.973, 2.314, 19.768], [5.66, 5.889, 22.206], [2.878, 9.29, 19.95], [3.141, 9.384, 22.004], [3.275, 6.008, 19.819], [0.411, 7.517, 18.69], [9.473, 0.669, 20.28], [1.883, 9.382, 23.584], [10.394, 9.975, 15.229], [8.393, 9.384, 22.005], [2.995, 2.293, 19.929], [0.729, 4.133, 24.018], [9.803, 0.633, 22.487], [7.133, 9.386, 23.586], [1.211, 2.557, 19.123], [9.194, 2.476, 18.036], [1.879, 5.881, 23.589], [5.22, 5.689, 18.833], [5.304, 0.729, 18.514], [1.43, 9.351, 18.419], [6.298, 0.177, 11.646], [6.349, 6.89, 14.493], [9.741, 5.807, 15.548], [9.64, 2.049, 15.25], [7.122, 4.09, 19.913], [8.672, 9.256, 16.129], [10.651, 4.115, 18.292], [1.59, 1.328, 14.466], [3.961, 2.093, 18.264], [6.295, 9.095, 14.79], [4.876, 7.059, 10.67], [8.384, 4.194, 15.074], [7.094, 7.658, 19.514], [2.015, 0.534, 12.589], [3.765, 1.048, 11.727], [9.499, 3.175, 13.399], [1.63, 5.616, 18.647], [6.579, 4.17, 16.858], [2.553, 9.569, 16.182]]}, "run_times": ["melt and quench of 2 cells with the learned potential PET-MAD, 64 runs (164 atoms): 2,063 to 4,478 s each on 4 vCPUs (AMD EPYC, Intel Xeon).", "r²SCAN relaxation, 128 runs (164 atoms): 134 to 1,118 s each on 16 vCPUs (AMD EPYC, Intel Xeon).", "HSE06 single point, 4 runs (164 atoms): 460 to 933 s each on 16 vCPUs (AMD EPYC, Intel Xeon)."]}